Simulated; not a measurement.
{"formula": "YbVO4", "space_group": "I4_1/amd", "property": "a calculation that gave no result", "of": "the electronic and static permittivities, Born charges and optical vibrations at Γ", "method": {"name": "the dielectric response, starting from the crystal as relaxed in PBE0", "program": "our DFT code", "in_general": "Perturbation theory gives the electronic permittivity and, except in most magnets, the Born charges. Where it can't take the ground state's functional, another stands in. Harmonic vibrations give the ions' part. Against measurements, r²SCAN's electronic permittivity was typically 5% off (HSE06's 2%), at worst 31% high or 66% low, and the top frequency 3%. Across 120 crystals, r²SCAN's static permittivity was typically 4% off below 20, and 21% above. Our DFT code gives the electrons' response and force constants. A repeat uses VASP. Our own scripts take slopes where runs give only forces or Berry phases, impose symmetry and sum rules, find the modes, and apply Gonze and Lee's formulas."}, "notes": ["Its times may leave out other runs that it had begun."], "structure": {"origin_choice": 2, "cell": {"a": 7.052, "c": 6.224}, "sites": [["Yb", "4a", 0, 0.75, 0.125], ["V", "4b", 0, 0.25, 0.375], ["O", "16h", 0, 0.065, 0.2013]], "relaxed_in": "PBE0", "starting_structure": "a calculated one from the Materials Project"}, "notes_on_the_results": {"notes": ["The electrons, or their response, did not reach self-consistency."]}, "run_times": {"this_calculation": ["Our DFT code, PBE0 DFPT Γ-point phonons with their ground state, stopped by an error, 2 runs (24 atoms, 16 k-points, spin-polarised): 27 to 29 min each on 32 vCPUs (AMD EPYC)."]}}